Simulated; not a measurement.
{"material": "HfO2 with Al on 6.25% of the cation sites and compensating vacancies on 1.56% of the O sites, as a (001) film at -2% biaxial strain", "series": ["Fluorite oxides with 2 Al on cation sites and 1 anion vacancy, in a cell of 32 formula units, as a (001) film at -2% strain: the host changes", "HfO2 with 2 Al on cation sites and 1 anion vacancy, in a cell of 32 formula units, as a (001) film: the strain changes", "HfO2 with 2 X on cation sites and 1 anion vacancy, in a cell of 32 formula units, as a (001) film at -2% strain: the element X changes", "HfO2 with 2n Al on cation sites and n anion vacancies, in a cell of 32 formula units, as a (001) film at -2% strain: the number n changes"], "method": "Plane-wave PAW DFT in our DFT code, with static nuclei, in a neutral periodic cell of 32 formula units, Hf30Al2O63. Structures were searched with the learned potential PET-MAD, which also proposed the steps, and relaxed on r²SCAN+rVV10's forces at the k-point (¼, ¼, ¼). Values in r²SCAN, PBEsol and LDA are each relaxed again in that functional, on its own lattice, and HSE06's are single points on the r²SCAN+rVV10 structures. Energies, gaps and charges are taken on four k-points that include Γ, after a search for lower electronic states, which also tries spin in the main method, and in the others if the gap is narrow. A gap is between the last filled and the first empty level there, a defect's included. The smooth cutoff is centred at 570 eV, or 510 eV in HSE06. The film is a bulk cell with no surfaces, whose plane is held at this strain from the same composition's stress-free polar phase (positive is tensile). It can stretch and shear out of that plane. The polar phase's long axis is a, its polar and spacer layers alternate along b, and its polar axis is c. Space groups are those of the pure oxides. The starting state was tested for a plateau by relaxing its atoms further, towards 0.001 eV/Å, and then its cell if they moved, and any fall of over 0.5 meV per formula unit was kept. The reversed states and any minimum on a route weren't tested so. The cations are in one fixed quasi-random arrangement. Coordinations are Hoppe's effective ones, with their weighted bond lengths. The dopants' and vacancies' sites aren't searched again in the reversed state, so it can differ in energy. Uniform reversal is a climbing elastic band on which the rows of anions along c are held in step, as is the ions' net shift along a and b. The atoms are otherwise free. A barrier is its top over the starting state. That top wasn't tested for a second unstable direction, so a lower way may lie beside it. The polarisation is half the charge that a reversal moves along c, by Berry phases. Those phases, and the images' and the reversed state's energies, are at (¼, ¼, ¼). The steepest slope is the field along c at which the band's own path would run downhill throughout. Nothing is relaxed in a field, so it only estimates the intrinsic coercive field. Real films switch by nuclei and moving walls, at lower fields. The free path holds no atoms, and its barrier depends on the cell's size. It was searched with PET-MAD, on which its way between the saddles rests. The other methods have only the saddle that is highest in the main one.", "known_errors": ["The checks against measurements give mean differences, for r²SCAN+rVV10 unless another method is named. Our marks were set beforehand. A value's is in brackets, and changes between compositions or stresses have to be within 50% of their size, with 80% going the right way.", "The polarisation by the tetragonal route, against spontaneous ones inferred from Y-doped HfO2 films: 12% off on 3 values (mark 20%). This met our marks.", "That polarisation, against √3 times the remanent one of (111) HfO2 films with Ce, Y or Zr: 2.1 times as large on 5 values (mark 20%); the changes are 46% off; 2 of 2 go the right way. This missed our marks. A remanent value counts only the part of a film that is polar and switches.", "The steepest slope of a uniform reversal's energy against its polarisation, on the route where it's least, against the coercive fields along c of (111) HfO2 films with Ce, Y or Zr: 7.7 times as large on 5 values (mark 50%). This missed our marks. Films switch by nuclei and moving walls.", "Barriers have no measured values. Other dopants weren't checked, nor the effects of vacancies or strain.", "VASP's r²SCAN+rVV10 differs by 4% on 22 barriers (of 74 meV per formula unit on average).", "In undoped crystals, on 24 barriers (of 106 meV per formula unit on average), the differences from the RPA are 5% for r²SCAN+rVV10, 7% for r²SCAN, 5% for PBEsol, 9% for LDA and 12% for HSE06.", "The free path is searched twice, the second time harder, and the lower sound one is kept. ", "Our DFT code warns that the Berry phases' mesh is coarse, but 2×2×4 k-points changed 15 polarisations by 0.3% at most.", "Another quasi-random arrangement of the dopants changed 48 uniform barriers by 11% on average, and 37 meV per formula unit at most."], "doubts": ["Some of these results are doubtful; see the notes after them."], "starting_state": {"r²SCAN+rVV10": {"a_b_c_A": [5.118, 4.898, 5.094], "angles_deg": [90.4, 90.5, 90.0], "volume_per_cation_site_A3": 31.93, "by_element": {"Al": {"coordination": 5.3, "bond_A": 1.913, "bader_charge_e": 2.6}, "Hf": {"coordination": 6.7, "bond_A": 2.111, "bader_charge_e": 2.72}, "O": {"coordination": 3.4, "bond_A": 2.095, "bader_charge_e": -1.38}}, "mean_anion_shifts_from_fluorite_A": {"tetragonal_along_a": 0.331, "polar_along_c": 0.259, "antipolar_along_c": 0.264}, "mean_stress_in_the_plane_GPa": -9.6}, "gap_eV": {"r²SCAN+rVV10": 4.35, "HSE06": 5.5}}, "uniform_reversal": {"by the tetragonal structure": {"motion": "The threefold oxygens go back through their fluorite sites, and the same layers end polar.", "barrier_meV_per_formula_unit": {"r²SCAN+rVV10": 73.1, "r²SCAN": 74.6, "PBEsol": 66.9, "LDA": 68.5, "HSE06": 67.1}, "polarisation_uC_per_cm2": {"r²SCAN+rVV10": 52.0, "r²SCAN": 50.4, "PBEsol": 52.6, "LDA": 54.0}, "steepest_slope_as_a_field_there_and_back_MV_per_cm": {"r²SCAN+rVV10": [11.6, 10.0], "r²SCAN": [20.7, 11.8], "PBEsol": [10.9, 8.9], "LDA": [10.7, 9.1]}, "reversed_state's_energy_meV_per_formula_unit": {"r²SCAN+rVV10": 39.7, "r²SCAN": 39.0, "PBEsol": 37.4, "LDA": 40.4}, "r²SCAN+rVV10": {"tetragonal_minimum": "yes", "anions'_mean_travel_against_the_cations_A": 0.518, "effective_charge_of_an_anion_over_that_travel_e": -2.03, "images": {"charge_switched_uC_per_cm2": [0.0, 7.0, 14.3, 21.5, 29.5, 37.9, 47.4, 60.2, 71.2, 80.4, 90.8, 98.4, 103.9], "energy_meV_per_formula_unit": [0.0, 6.8, 22.2, 37.7, 44.3, 39.8, 34.8, 46.5, 65.8, 73.4, 63.0, 47.9, 39.7], "largest_force_left_eV_per_A": 0.03}}, "top": {"r²SCAN+rVV10": {"a_b_c_A": [5.118, 4.898, 5.106], "angles_deg": [89.3, 88.9, 90.0], "volume_per_cation_site_A3": 32.0, "by_element": {"Al": {"coordination": 5.1, "bond_A": 1.913, "bader_charge_e": 2.6}, "Hf": {"coordination": 6.4, "bond_A": 2.101, "bader_charge_e": 2.72}, "O": {"coordination": 3.2, "bond_A": 2.087, "bader_charge_e": -1.38}}, "mean_anion_shifts_from_fluorite_A": {"tetragonal_along_a": 0.301, "polar_along_c": -0.137, "antipolar_along_c": -0.139}, "mean_stress_in_the_plane_GPa": -11.3}, "gap_eV": {"r²SCAN+rVV10": 4.43, "HSE06": 5.57}}}, "with the layers changing roles": {"motion": "The spacer layers turn polar as the polar ones turn into spacers. Halfway is the Pbcn structure, or the tetragonal one where the antipolar shift vanishes.", "barrier_meV_per_formula_unit": {"r²SCAN+rVV10": 67.6, "HSE06": 61.9}, "polarisation_uC_per_cm2": {"r²SCAN+rVV10": 51.3, "r²SCAN": 49.7, "PBEsol": 52.0, "LDA": 53.6}, "reversed_state's_energy_meV_per_formula_unit": {"r²SCAN+rVV10": 31.7, "r²SCAN": 30.0, "PBEsol": 30.9, "LDA": 34.2}, "no_field": "In r²SCAN+rVV10, r²SCAN, PBEsol and LDA the band takes another way, or is too irregular for one.", "antipolar_shift_near_halfway_A": {"r²SCAN+rVV10": 0.01, "r²SCAN": 0.03, "PBEsol": 0.03, "LDA": 0.03}, "r²SCAN+rVV10": {"anions'_mean_travel_against_the_cations_A": 0.514, "effective_charge_of_an_anion_over_that_travel_e": -2.02, "images": {"charge_switched_uC_per_cm2": [0.0, 9.8, 22.6, 40.2, 47.6, 39.5, 46.4, 42.6, 60.6, 74.5, 84.1, 93.6, 102.5], "energy_meV_per_formula_unit": [0.0, 13.0, 42.5, 51.8, 50.2, 52.4, 50.1, 55.4, 58.7, 67.7, 60.3, 42.9, 31.7], "largest_force_left_eV_per_A": 0.05}}, "top": {"r²SCAN+rVV10": {"a_b_c_A": [5.118, 4.898, 5.096], "angles_deg": [90.0, 88.9, 90.0], "volume_per_cation_site_A3": 31.94, "by_element": {"Al": {"coordination": 4.9, "bond_A": 1.881, "bader_charge_e": 2.6}, "Hf": {"coordination": 6.4, "bond_A": 2.105, "bader_charge_e": 2.73}, "O": {"coordination": 3.2, "bond_A": 2.087, "bader_charge_e": -1.38}}, "mean_anion_shifts_from_fluorite_A": {"tetragonal_along_a": 0.29, "polar_along_c": -0.106, "antipolar_along_c": 0.111}, "mean_stress_in_the_plane_GPa": -10.9}, "gap_eV": {"r²SCAN+rVV10": 4.44, "HSE06": 5.57}}}, "across the cation planes": {"motion": "The threefold oxygens go on through a plane of cations, by the Pbcm structure. That moves charge the opposite way to the other two routes.", "barrier_meV_per_formula_unit": {"r²SCAN+rVV10": 135.0, "r²SCAN": 146.9, "PBEsol": 133.7, "LDA": 130.6, "HSE06": 155.1}, "polarisation_uC_per_cm2": {"r²SCAN+rVV10": 70.7, "r²SCAN": 71.5, "PBEsol": 70.1, "LDA": 70.8}, "steepest_slope_as_a_field_there_and_back_MV_per_cm": {"r²SCAN+rVV10": [18.0, 14.4], "r²SCAN": [18.6, 15.4], "PBEsol": [17.8, 14.9], "LDA": [18.6, 15.5]}, "reversed_state's_energy_meV_per_formula_unit": {"r²SCAN+rVV10": 15.2, "r²SCAN": 14.8, "PBEsol": 13.4, "LDA": 14.5}, "r²SCAN+rVV10": {"anions'_mean_travel_against_the_cations_A": 0.724, "effective_charge_of_an_anion_over_that_travel_e": -1.98, "images": {"charge_switched_uC_per_cm2": [0.0, 6.9, 17.3, 31.5, 51.3, 77.0, 92.8, 107.7, 121.7, 133.4, 141.4], "energy_meV_per_formula_unit": [0.0, 8.9, 44.9, 82.5, 119.1, 134.9, 125.0, 95.6, 57.6, 27.0, 15.2], "largest_force_left_eV_per_A": 0.03}}, "top": {"r²SCAN+rVV10": {"a_b_c_A": [5.118, 4.898, 5.05], "angles_deg": [89.8, 89.9, 90.0], "volume_per_cation_site_A3": 31.65, "by_element": {"Al": {"coordination": 5.2, "bond_A": 1.909, "bader_charge_e": 2.59}, "Hf": {"coordination": 6.3, "bond_A": 2.108, "bader_charge_e": 2.71}, "O": {"coordination": 3.1, "bond_A": 2.082, "bader_charge_e": -1.37}}, "mean_anion_shifts_from_fluorite_A": {"tetragonal_along_a": 0.374, "polar_along_c": 0.647, "antipolar_along_c": 0.644}, "mean_stress_in_the_plane_GPa": -5.3}, "gap_eV": {"r²SCAN+rVV10": 3.96, "HSE06": 5.12}}}}, "easiest_uniform_route": {"r²SCAN+rVV10": "with the layers changing roles", "HSE06": "with the layers changing roles"}, "lowest_free_path_found": {"search": "PET-MAD relaxed 14 paths, towards 3 reversed states. The one that was kept, by its r²SCAN+rVV10 top, began as the route across the cation planes, taken by single rows of oxygen. It has 7 high summits in PET-MAD, of which r²SCAN+rVV10 refined 1.", "barrier_meV_per_formula_unit": {"r²SCAN+rVV10": 36.0, "r²SCAN": 37.0, "PBEsol": 34.4, "LDA": 36.0, "HSE06": 38.8}, "PET-MAD": {"deepest_well_on_the_way_under_both_polar_states_meV_per_formula_unit": 47}, "r²SCAN+rVV10": {"barrier_eV_per_cell": 1.15, "barrier_over_the_lowest_uniform_one": 0.53, "rows_of_oxygen_at_the_top": {"under a fifth of the way": 0, "on their way": 1, "over four fifths of the way": 7}}, "top": {"r²SCAN+rVV10": {"a_b_c_A": [5.118, 4.898, 5.103], "angles_deg": [90.7, 90.4, 90.0], "volume_per_cation_site_A3": 31.98, "by_element": {"Al": {"coordination": 4.8, "bond_A": 1.891, "bader_charge_e": 2.59}, "Hf": {"coordination": 6.6, "bond_A": 2.11, "bader_charge_e": 2.72}, "O": {"coordination": 3.3, "bond_A": 2.091, "bader_charge_e": -1.38}}, "mean_anion_shifts_from_fluorite_A": {"tetragonal_along_a": 0.291, "polar_along_c": 0.917, "antipolar_along_c": 0.902}, "mean_stress_in_the_plane_GPa": -8.7}, "gap_eV": {"r²SCAN+rVV10": 4.34, "HSE06": 5.49}}}, "changes": {"from": "HfO2 with Al on 6.25% of the cation sites and compensating vacancies on 1.56% of the O sites, as a (001) film at 0% biaxial strain", "the barrier to uniform reversal by the tetragonal structure, in meV per formula unit": {"r²SCAN+rVV10": 13.6, "LDA": 7.7, "HSE06": 12.4, "methods_agree_on_the_sign": "yes among these, but there is no value in r²SCAN and PBEsol", "note": "The other case's record lists a doubt on this."}, "the barrier to uniform reversal with the layers changing roles, in meV per formula unit": {"r²SCAN+rVV10": 18.8, "HSE06": 19.3, "methods_agree_on_the_sign": "yes among these, but there is no value in r²SCAN, PBEsol and LDA"}, "the barrier to uniform reversal across the cation planes, in meV per formula unit": {"r²SCAN+rVV10": -24.1, "r²SCAN": -27.6, "PBEsol": -23.9, "LDA": -20.9, "HSE06": -31.3, "methods_agree_on_the_sign": "yes"}, "the barrier on the lowest free path found, in meV per formula unit": {"r²SCAN+rVV10": 0.1, "r²SCAN": 11.0, "PBEsol": 4.0, "LDA": -3.8, "HSE06": 12.1, "methods_agree_on_the_sign": "no", "note": "The two paths lead to different reversed states, by different routes, which the methods can rank differently."}, "the polarisation that reverses by the tetragonal structure, in μC/cm²": {"r²SCAN+rVV10": 7.0, "r²SCAN": 7.8, "PBEsol": 6.8, "LDA": 5.3, "methods_agree_on_the_sign": "yes"}, "the polarisation that reverses across the cation planes, in μC/cm²": {"r²SCAN+rVV10": -1.7, "r²SCAN": -2.5, "PBEsol": -1.3, "LDA": 0.2, "methods_agree_on_the_sign": "too close to tell"}}, "r²SCAN+rVV10_structure_at_the_top_with_the_layers_changing_roles": {"cell_A": [[10.237, 0.0, 0.0], [0.0, 9.797, 0.0], [0.2, 0.006, 10.191]], "fractional_positions": {"Al": "0.9953 0.9982 0.0148; 0.2226 0.5067 0.2726", "Hf": "0.0100 0.9932 0.5278; 0.9986 0.2434 0.2611; 0.9942 0.2433 0.7792; 0.0082 0.5010 0.0219; 0.0129 0.4911 0.5204; 0.9988 0.7561 0.2632; 0.9791 0.7500 0.7668; 0.2418 0.0097 0.2696; 0.2556 0.0163 0.7562; 0.2605 0.2756 0.0399; 0.2608 0.2619 0.5191; 0.2430 0.5007 0.7703; 0.2572 0.7534 0.0287; 0.2595 0.7406 0.5063; 0.5027 0.9945 0.0306; 0.5056 0.9892 0.5247; 0.4994 0.2519 0.2790; 0.4865 0.2569 0.7850; 0.5101 0.4975 0.0321; 0.5139 0.4905 0.5288; 0.4952 0.7423 0.2738; 0.4829 0.7537 0.7767; 0.7443 0.9951 0.2776; 0.7369 0.9960 0.7748; 0.7591 0.2510 0.0291; 0.7624 0.2498 0.5272; 0.7513 0.4961 0.2755; 0.7402 0.4907 0.7764; 0.7582 0.7584 0.0288; 0.7579 0.7493 0.5218", "O": "0.1560 0.1357 0.1409; 0.0902 0.1124 0.3805; 0.1571 0.1160 0.6191; 0.0829 0.0750 0.8735; 0.1069 0.3850 0.1530; 0.1611 0.3770 0.3944; 0.1077 0.3642 0.6511; 0.1411 0.3705 0.9005; 0.1608 0.6232 0.1429; 0.0928 0.6150 0.3772; 0.1582 0.6109 0.6254; 0.0943 0.6417 0.8890; 0.0985 0.8781 0.1028; 0.1481 0.8651 0.3846; 0.1075 0.8711 0.6649; 0.4080 0.1498 0.1272; 0.3456 0.1255 0.3861; 0.4053 0.1263 0.6432; 0.3251 0.1572 0.8803; 0.3532 0.4070 0.1657; 0.4124 0.3626 0.4158; 0.3577 0.3791 0.6546; 0.3917 0.3951 0.9049; 0.4154 0.6580 0.1109; 0.3392 0.6159 0.3668; 0.4083 0.6311 0.6305; 0.3321 0.6455 0.8751; 0.3523 0.8926 0.1457; 0.3983 0.8691 0.3956; 0.3530 0.8757 0.6379; 0.3721 0.8938 0.8935; 0.6563 0.1085 0.1308; 0.5916 0.1080 0.3813; 0.6606 0.1009 0.6238; 0.5782 0.1030 0.8762; 0.6101 0.3652 0.1509; 0.6561 0.3636 0.3992; 0.6082 0.3561 0.6517; 0.6409 0.3593 0.9028; 0.6595 0.6106 0.1305; 0.5944 0.6070 0.3798; 0.6665 0.5996 0.6230; 0.5814 0.6029 0.8695; 0.6044 0.8654 0.1489; 0.6460 0.8621 0.3980; 0.6035 0.8570 0.6475; 0.6358 0.8605 0.9000; 0.9130 0.1247 0.1159; 0.8432 0.1369 0.3759; 0.9094 0.1302 0.6332; 0.8299 0.1429 0.8724; 0.8605 0.3748 0.1497; 0.9047 0.3786 0.3965; 0.8600 0.3760 0.6522; 0.8955 0.3833 0.9008; 0.9061 0.6330 0.1290; 0.8462 0.6393 0.3742; 0.9091 0.6324 0.6255; 0.8348 0.6371 0.8783; 0.8535 0.8747 0.1568; 0.8998 0.8818 0.3998; 0.8528 0.8775 0.6498; 0.8994 0.8859 0.9065"}}, "notes_on_the_results": {"doubts": ["In r²SCAN the band with the layers changing roles settled on another way than in r²SCAN+rVV10, so its top (65.5 meV per formula unit) isn't counted as this route's barrier.", "In PBEsol the band with the layers changing roles settled on another way than in r²SCAN+rVV10, so its top (64.0 meV per formula unit) isn't counted as this route's barrier.", "In LDA the band with the layers changing roles settled on another way than in r²SCAN+rVV10, so its top (64.2 meV per formula unit) isn't counted as this route's barrier.", "In PET-MAD the free path passes through a structure 47 meV per formula unit below both polar states. The barrier that is given counts from the start, and the climb out of that structure is larger."]}, "run_times": ["tighter r²SCAN+rVV10 relaxations of the phases in our DFT code, 7 runs (95 atoms): 53 to 281 s each on 8 vCPUs (AMD EPYC, Intel Xeon).", "one route's r²SCAN+rVV10 relaxations and elastic bands in our DFT code, with starts and steps from PET-MAD, 3 runs (95 atoms): 932 to 2,083 s each on 8 vCPUs (AMD EPYC, Intel Xeon).", "a search for paths with PET-MAD, and its r²SCAN+rVV10 saddles in our DFT code, 2 runs (95 atoms): 1,135 to 2,321 s each on 16 vCPUs (AMD EPYC, Intel Xeon).", "r²SCAN+rVV10 single points in our DFT code, with a search for lower electronic states and Bader charges (95 atoms): 3,087 s on 8 vCPUs (Intel Xeon).", "the phases, bands and saddle relaxed again in r²SCAN, in our DFT code, with steps from PET-MAD (95 atoms): 3,424 s on 8 vCPUs (AMD EPYC).", "tighter r²SCAN relaxations of the phases in our DFT code (95 atoms): 357 s on 8 vCPUs (AMD EPYC).", "r²SCAN single points in our DFT code, with a search for lower electronic states (95 atoms): 2,262 s on 8 vCPUs (Intel Xeon).", "the phases, bands and saddle relaxed again in PBEsol, in our DFT code, with steps from PET-MAD (95 atoms): 1,384 s on 8 vCPUs (AMD EPYC).", "tighter PBEsol relaxations of the phases in our DFT code (95 atoms): 460 s on 8 vCPUs (Intel Xeon).", "PBEsol single points in our DFT code, with a search for lower electronic states (95 atoms): 155 s on 8 vCPUs (AMD EPYC).", "the phases, bands and saddle relaxed again in LDA, in our DFT code, with steps from PET-MAD (95 atoms): 1,592 s on 8 vCPUs (Intel Xeon).", "tighter LDA relaxations of the phases in our DFT code (95 atoms): 211 s on 8 vCPUs (AMD EPYC).", "LDA single points in our DFT code, with a search for lower electronic states (95 atoms): 257 s on 8 vCPUs (Intel Xeon).", "HSE06 single points in our DFT code, with a search for lower electronic states (95 atoms): 4,515 s on 16 vCPUs (Intel Xeon).", "r²SCAN+rVV10 single points in our DFT code, with a search for lower electronic states and Berry phases (95 atoms): 2,161 s on 8 vCPUs (Intel Xeon).", "r²SCAN single points in our DFT code, with a search for lower electronic states and Berry phases (95 atoms): 6,319 s on 8 vCPUs (Intel Xeon).", "PBEsol single points in our DFT code, with a search for lower electronic states and Berry phases (95 atoms): 1,014 s on 8 vCPUs (Intel Xeon).", "LDA single points in our DFT code, with a search for lower electronic states and Berry phases (95 atoms): 484 s on 8 vCPUs (AMD EPYC)."]}